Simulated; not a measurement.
{"formula": "Na2In2GeSe6", "space_group": "Cc", "property": "the gap and the moments in a hybrid functional", "method": {"name": "a hybrid functional, starting from the crystal as relaxed in r²SCAN+rVV10", "program": "dft", "settings": {"hybrid": "r2SCAN0"}, "run_in": "r²SCAN0", "as_run": ["The DFT code calculated the crystal as relaxed in r²SCAN+rVV10, with no atom moved, in r²SCAN0, which has 25% exact exchange at every range, with the rest of exchange and correlation from r²SCAN."], "in_general": "Bands and any moments are made self-consistent in the hybrid from the ground state's magnetic order, with atoms held and without spin–orbit coupling. The less a crystal screens, the more exact exchange it needs. In our tests against 125 nonmagnetic solids' measured gaps, HSE06 was mostly nearer where PBE0 gave under 5 eV, which averaged 0.5 too wide. PBE0 was nearer above. Beyond 6.5 eV both fell short. The DFT code gives the levels and the moments, and our own scripts find the band edges among them."}, "notes": ["The DFT code calculated the crystal as relaxed in r²SCAN+rVV10, with no atom moved, in r²SCAN0, which has 25% exact exchange at every range, with the rest of exchange and correlation from r²SCAN."], "structure": {"cell": {"a": 12.725, "b": 8.096, "c": 12.822, "beta": 108.9}, "sites": [["Na", "4a", 0, 0.0763, 0], ["Na", "4a", 0.2184, 0.3052, 0.67], ["In", "4a", 0.0364, 0.4209, 0.3135], ["In", "4a", 0.3513, 0.0644, 0.0087], ["Ge", "4a", 0.2903, 0.226, 0.2551], ["Se", "4a", 0.0185, 0.2758, 0.4854], ["Se", "4a", 0.2103, 0.0038, 0.8112], ["Se", "4a", 0.213, 0.2578, 0.0636], ["Se", "4a", 0.25, 0.4603, 0.3461], ["Se", "4a", 0.4143, 0.2005, 0.6268], ["Se", "4a", 0.4847, 0.235, 0.2999]], "relaxed_in": "r²SCAN+rVV10", "starting_structure": "a measured one from the Crystallography Open Database"}, "values": {"band_gap_by_r²SCAN0_in_eV": 3.28}, "notes_on_the_results": {"notes": ["Band gap (r²SCAN0): 3.28 eV, direct, at Γ. The valence bands are as high at a point near k = (0, 0.17, 0), to within 0.01 eV. r²SCAN+rVV10's own gap is 1.82 eV, and its least direct gap is 1.83 eV. Here k is in the reciprocal axes of the conventional cell."]}, "run_times": {"this_calculation": ["r²SCAN0 single point with band energies (22 atoms, 18 k-points, bands at 5 k-points): 1.7 min on 32 vCPUs (AMD EPYC)."]}}